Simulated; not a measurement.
{"formula": "Cs3Mo2Cl9", "space_group": "P6_3/mmc", "property": "dielectric response", "method": {"name": "r²SCAN+U+rVV10 (U = 2.7 eV on Mo) finite displacements for the vibrations and the Born charges, by forces and Berry phases, and HSE06 perturbation theory for the electronic permittivity, at 0 K, in its magnetic order and averaged over that order's domains", "program": "dft", "known_error": "In our tests of this method on magnetic insulators in which HSE06 gave a value, most of them with a U, the electronic permittivity was typically 5% from the measured one (12 crystals, whose mean errors reached 10%), and the static one typically 7% (15, many measured at room temperature, whose mean errors reached 21%), but no tested crystal had a moment on a 4d or 5d metal."}, "notes": ["The indices and the reflectance, at normal incidence, hold well below the gap and above the vibrations, and the polarisability is by Clausius and Mossotti's relation. A single permittivity is a mean over directions, and the single index and the reflectance follow from the mean electronic permittivity. The principal indices are listed lowest first, and the birefringence is their spread.", "Tensors have x along a and y in the plane of a and b, and a Born tensor is that of the atom at its site's listed position, with a row for each direction of the field. An element's sites are numbered in the structure's order.", "The listed frequencies are harmonic, at Γ and transverse, with each degenerate set given once. Stability away from Γ wasn't calculated.", "The remaining notes are on the crystal's structure and ground state.", "r²SCAN+U+rVV10 can choose the wrong magnetic order, or give one to a crystal that really has none."], "caution": "Some of these results are doubtful; see the notes after them.", "values": {"static_permittivity": 5.28, "electronic_permittivity": 3.05, "ionic_permittivity": 2.23, "refractive_index": 1.75, "principal_refractive_indices": [1.717, 1.717, 1.8], "birefringence": 0.083, "reflectance_below_the_gap": 0.074, "electronic_polarisability_Å3_per_formula_unit": 39.6, "static_permittivity_tensor": [[5.01, 0, 0], [0, 5.01, 0], [0, 0, 5.81]], "electronic_permittivity_tensor": [[2.95, 0, 0], [0, 2.95, 0], [0, 0, 3.24]], "born_charges_e": [{"site": "Cs1", "mean": 1.29, "tensor": [[1.39, 0, 0], [0, 1.39, 0], [0, 0, 1.1]]}, {"site": "Cs2", "mean": 1.37, "tensor": [[1.34, 0, 0], [0, 1.34, 0], [0, 0, 1.44]]}, {"site": "Mo", "mean": 2.39, "tensor": [[2.17, 0, 0], [0, 2.17, 0], [0, 0, 2.83]]}, {"site": "Cl1", "mean": -0.97, "tensor": [[-0.48, 0, 0], [0, -1.3, 0], [0, 0, -1.14]]}, {"site": "Cl2", "mean": -0.98, "tensor": [[-0.67, 0, 0], [0, -1.24, -0.37], [0, -0.44, -1.04]]}], "infrared_active_frequencies_cm-1": [52, 56, 65, 70, 100, 141, 156, 162, 241, 251, 318, 321], "permittivity_that_each_adds": [0.1, 0.01, 0.55, 0.85, 0.09, 0.03, 0.08, 0.04, 0.11, 0.04, 0.1, 0.22], "other_optical_frequencies_cm-1": [25, 27, 38, 45, 54, 54, 54, 56, 65, 65, 70, 71, 73, 75, 94, 94, 98, 106, 107, 127, 128, 133, 133, 144, 150, 150, 158, 161, 164, 165, 201, 201, 251, 252, 276, 276, 307, 312, 316, 337, 338, 340], "highest_polar_longitudinal_frequency_cm-1": 340}, "structure": {"cell": {"a": 7.224, "c": 18.09}, "sites": [["Cs", "2b", 0, 0, 0.25], ["Cs", "4f", "1/3", "2/3", 0.0744], ["Mo", "4f", "1/3", "2/3", 0.662], ["Cl", "6h", 0.5073, 0.0146, 0.25], ["Cl", "12k", 0.1724, 0.3448, 0.5891]], "relaxed_in": "r²SCAN+U+rVV10 (U = 2.7 eV on Mo)", "starting_structure": "a measured one from the Crystallography Open Database"}, "ground_state": {"method": "r²SCAN+U+rVV10", "program": "dft", "energy_above_hull_meV_per_atom": 0, "magnetic_order": "antiferromagnetic"}, "notes_on_the_results": {"notes": ["Those differ slightly, which adds to the error of any difference between the runs, and can by itself fail a check.", "Perturbation theory here doesn't take r²SCAN with spin, so the electronic permittivity is HSE06's, on the same structure. The field's k-mesh was a little too coarse. So HSE06's response is corrected by half of the change that PBEsol+U shows from that mesh to a converged one, since HSE06's electronic permittivity changed by about that share in our tests. Uncorrected, the mean electronic permittivity is 3.03.", "Of the 2.23 that the ions add to the mean permittivity, 0.85 comes from the vibration at 70 cm⁻¹ (kinetic energy 59% Cs, 21% Cl and 20% Mo), 0.55 from that at 65 cm⁻¹ (60% Cs, 22% Cl and 17% Mo) and 0.22 from that at 321 cm⁻¹ (61% Cl and 39% Mo). The polar vibrations' mean frequency, weighted by what each adds and taken over inverse squares, is 81 cm⁻¹. That leaves out those under 56 cm⁻¹, which together add only 0.10.", "The lowest optical vibration's kinetic energy is 39% Cs, 36% Cl and 25% Mo, and the highest one's 71% Cl and 29% Mo.", "The structure's symmetry forbids piezoelectricity.", "For comparison, the crystal was relaxed again and calculated wholly in PBEsol, with a U of 4.38 eV on Mo, without dispersion forces. Its volume there is 2.7% larger. Its gap on the k-mesh is then 3.50 eV. That gives a mean electronic permittivity of 3.08 and a static one of 6.38, with the lowest vibration at 19 cm⁻¹. That relaxation, and any run in PBEsol with phonons or Berry phases, count in this record's times, but not in its values.", "The remaining notes are on the crystal's structure and ground state.", "A U works against bonds between atoms of Mo or W, and favours moments in their place. In this crystal, atoms of Mo or W have moments, and their polyhedra share edges or faces. Not all such neighbours really bond. But if these do, their moments, their couplings and the gap may be false, and a form with shorter bonds may be more stable.", "The gap in r²SCAN+U+rVV10 may be too narrow, but a U on Mo or W can also open a gap in a crystal that is really a metal."]}, "run_times": {"this_property": ["r²SCAN+U+rVV10 finite-difference Γ-point phonons with their ground state (56 atoms, 8 k-points, spin-polarised): 13 min on 16 vCPUs (AMD EPYC).", "r²SCAN+U+rVV10 single point with Berry-phase polarisation, 29 runs (56 atoms, 16 k-points, spin-polarised): 42 s to 1.9 min each on 16 vCPUs (AMD EPYC), summing to 37 min.", "HSE06 single point (56 atoms, 2 k-points, spin-polarised): 43 s on 16 vCPUs (AMD EPYC).", "HSE06 DFPT permittivity and Born charges with their ground state (56 atoms, 2 k-points, spin-polarised): 2.5 h on 32 vCPUs (AMD EPYC).", "PBEsol+U single point, 3 runs (56 atoms, spin-polarised): from 18 s (8 k-points) to 37 s (30 k-points) on 16 vCPUs (AMD EPYC), summing to 88 s.", "PBEsol+U single point with band energies, 4 runs (56 atoms, 30 k-points, spin-polarised): from 62 s (bands at 18 k-points) to 86 s (bands at 29 k-points) on 16 vCPUs (AMD EPYC), summing to 5.1 min.", "PBEsol+U DFPT permittivity and Born charges with their ground state (56 atoms, 2 k-points, spin-polarised): 6.8 min on 16 vCPUs (AMD EPYC).", "PBEsol+U DFPT permittivity and Born charges with their ground state (56 atoms, 8 k-points, further k-points of its own for the field's response, spin-polarised): 2.1 min on 16 vCPUs (AMD EPYC).", "PBEsol+U relaxation (56 atoms, 8 k-points, spin-polarised, 6 steps): 31 s on 16 vCPUs (AMD EPYC).", "PBEsol+U DFPT Γ-point phonons, permittivity and Born charges with their ground state (56 atoms, 6 k-points, 48-point k-mesh for the field's response in a reduced basis, spin-polarised): 2.3 h on 32 vCPUs (Intel Xeon).", "Together these used 174 vCPU-hours."]}}